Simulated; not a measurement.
{"formula": "Cs2VW3O12", "space_group": "R-3m", "property": "refractive index and optical absorption", "method": {"name": "r²SCAN+U by independent particles, moved to HSE06's gap, without excitons, local fields, phonons or spin–orbit coupling", "program": "dft", "known_error": "We have no test on magnets, and in our tests on 54 other crystals with direct gaps over 1.2 eV, it missed the refractive index measured below the gap by 3% on average."}, "notes": ["HSE06 can hold up moments and open a false gap in a compound that is really a metal, as many with one d electron or a mixed valence are.", "The onsets share the error of HSE06's gap. In our tests on seven magnetic oxides of Ti or V, HSE06's gap was 0.9 to 2.2 eV wider than the measured one.", "Coordinates of k are in the reciprocal axes of the conventional cell.", "The remaining notes are on the crystal's structure and ground state.", "r²SCAN+U can choose the wrong magnetic order, or give one to a crystal that really has none.", "A U can give moments to a compound with one d electron that really has none, as it does the metal SrVO₃, and VO₂, whose ions really pair."], "caution": "Some of these results are doubtful; see the notes after them.", "values": {"refractive_index_at_long_wavelengths": 2.21, "electronic_permittivity": 4.89, "refractive_index_at_589_nm": 2.32, "refractive_index_at_589_nm_by_polarisation": {"across c": 2.26, "along c": 2.43}, "birefringence_at_long_wavelengths": 0.139, "birefringence_at_589_nm": 0.17, "abbe_number": null, "onset_of_direct_absorption_at_1_per_μm_eV": 2.46, "onset_above_band_gap_eV": 0.26, "onset_of_direct_absorption_at_10_per_μm_eV": 4.25, "direct_absorption_at_589_nm_per_μm": 0, "efficiency_of_an_ideal_solar_cell_0.5_μm_thick_by_direct_absorption_percent": 7.2}, "structure": {"cell": {"a": 7.274, "c": 17.556}, "sites": [["Cs", "6c", 0, 0, 0.3705], ["V", "3a", 0, 0, 0], ["W", "9d", 0.5, 0, 0.5], ["O", "18h", 0.122, 0.878, 0.9349], ["O", "18h", 0.1234, 0.8766, 0.1894]], "relaxed_in": "r²SCAN+U (U = 1 eV on V and 3 eV on W)", "starting_structure": "a calculated one from the Alexandria database"}, "ground_state": {"method": "r²SCAN+U", "program": "dft", "energy_above_hull_meV_per_atom": 9, "magnetic_order": "ferromagnetic", "kind_of_order_is_decided_in_this_method": false}, "notes_on_the_results": {"notes": ["Every transition is moved up by 1.27 eV, which makes the least direct gap 2.40 eV, as in HSE06. The band gap in HSE06 is 2.20 eV, and without phonons nothing is absorbed between the two.", "The transition across r²SCAN+U's least direct gap, at a point near k = (0.27, 0, 0.35), is forbidden or nearly so: its Kane energy 2|p|²/m is under 0.01 eV. The first transition at that point whose mean Kane energy is 1 eV or more lies 2.47 eV higher.", "Some polarisation reaches 1 per μm at 2.43 eV, and each has done so by 2.82 eV. But they don't all reach it at once until 3.43 eV. By axis, it is first reached at 2.57 eV across c and 2.43 eV along c.", "Up to 9 eV, the mean ε₂, smoothed by 0.1 eV, has peaks of 11 at 5.4 eV and 2.4 at 8.0 eV.", "The mean index rises by 0.0779 from 656 to 486 nm, for an Abbe number of 16.9, which doesn't count, since the crystal absorbs at or near those wavelengths.", "Sunlight (AM1.5G) offers 10.6 mA/cm² above the band gap of 2.20 eV, of which a film 500 nm thick on a mirror, with no reflection at its front, absorbs 4.2 by direct transitions. With only the radiative loss of a perfect absorber with that gap, a film's efficiency would be 7.2%. That is as uncertain as the absorption near the edge.", "The shift exceeds the gap that it corrects, so the strength of the absorption near the edge is uncertain. Where that absorption is strong, the index is uncertain too, even at long wavelengths. In a magnet one shift for all transitions is crude, and those within an ion's own shell, which colour many such crystals, are missing. If p, d or f levels of W form a band edge, spin–orbit coupling mixes them, which can brighten a weak or forbidden transition, though not one that parity forbids, and can shrink the spread between polarisations.", "The order of its spins splits polarisations that the given structure makes alike, so the spread of the onsets is unsure, and the birefringence may owe something to that order.", "The remaining notes are on the crystal's structure and ground state.", "The magnetic order is undecided, since the lowest states are too close to rank with confidence. The spins lie 7.2 Å or more apart and hardly couple, so they would be paramagnetic at all but the lowest temperatures.", "The gap depends on the order: in r²SCAN+U and on the same k-points, another state, with opposed spins and no net moment, has a gap that is 0.12 eV wider."]}, "run_times": {"this_property": ["HSE06 single point with band energies (18 atoms, 3×3×3 k-mesh, bands at 9 k-points, spin-polarised): 96 s on 16 vCPUs (Intel Xeon).", "r²SCAN+U single point with independent-particle optics (18 atoms, 180 k-points, 150 bands, k·p interpolation between the k-points, spin-polarised): 2.2 min on 16 vCPUs (Intel Xeon).", "r²SCAN+U single point with independent-particle optics (18 atoms, 180 k-points, 1 k-point for the optics, 44 empty bands, spin-polarised): 62 s on 16 vCPUs (Intel Xeon).", "Together these used 77 vCPU-minutes."]}}